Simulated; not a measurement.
{"formula": "TaAl3", "space_group": "I4/mmm", "property": "Seebeck coefficient against doping and temperature", "of": {"carriers": "electrons"}, "method": {"name": "Boltzmann equation at a constant relaxation time, on r²SCAN's bands with spin–orbit coupling", "program": "The DFT code and BoltzTraP2 26.3.1", "known_error": "In our tests on six undoped semimetals at 300 K, it had the wrong sign in four, and missed the measured coefficients by 9 to 177 μV/K. Our only test on a doped crystal whose bands overlap by over 0.1 eV in r²SCAN was Cu₃SbSe₄, which is really a semiconductor, and there it missed measured coefficients by up to 340 μV/K."}, "notes": ["BoltzTraP2 interpolated the bands from 774 k-points that symmetry leaves distinct, and misses further points near the edges by about 2 meV.", "Each mass is that of one parabolic band with as many electrons and the same conductivity or Seebeck coefficient. Those are of the electrons alone, and count the undoped crystal's own among them.", "The values without an axis are for grains of all orientations side by side.", "While one sign of carrier conducts, the coefficient depends on how the relaxation time changes with energy, and not on its length. The second set of values has scattering in proportion to the density of states, which in doped crystals missed measurements by more, nearly always falling short, and sometimes had the wrong sign. Among undoped semimetals it had the measured sign in CoSi, NbP, NbAs and TaAs, but on r²SCAN's bands not in Fe₂VAl.", "Doping only moves the Fermi level in the static crystal's bands, which is crude at 10²¹ per cm³. Phonon drag and polarons are left out, and whether the crystal can be so doped or so heated isn't calculated."], "caution": "Some of these results are doubtful; see the notes after them.", "structure": {"cell": {"a": 3.836, "c": 8.504}, "sites": [["Ta", "2a", 0, 0, 0], ["Al", "2b", 0, 0, 0.5], ["Al", "4d", 0, 0.5, 0.25]], "relaxed_in": "r²SCAN", "starting_structure": "a measured one from the Crystallography Open Database"}, "values": {"net_doping_per_cm3": [1e+18, 1e+19, 1e+20, 1e+21], "seebeck_coefficient_microvolt_per_K": {"300 K": [-13, -13, -17, -15], "600 K": [-7, -7, -12, -34], "900 K": [-7, -7, -12, -50]}, "seebeck_coefficient_with_scattering_by_density_of_states_microvolt_per_K": {"300 K": [-73, -73, -75, -20], "600 K": [-76, -76, -76, -32], "900 K": [-67, -67, -67, -36]}, "seebeck_coefficient_by_axis_microvolt_per_K": {"a": {"300 K": [-1, -1, -4, -9], "600 K": [9, 8, 4, -26], "900 K": [8, 8, 3, -45]}, "c": {"300 K": [-42, -42, -45, -22], "600 K": [-37, -38, -43, -44], "900 K": [-34, -34, -39, -57]}}, "conductivity_over_relaxation_time_1e18_per_ohm_m_s": {"300 K": [50, 50, 51, 76], "600 K": [59, 59, 60, 79], "900 K": [69, 69, 69, 85]}, "conductivity_over_relaxation_time_by_axis_1e18_per_ohm_m_s": {"a": {"300 K": [53, 53, 53, 65], "600 K": [59, 59, 59, 68], "900 K": [67, 67, 67, 75]}, "c": {"300 K": [44, 44, 47, 100], "600 K": [59, 59, 61, 100], "900 K": [73, 73, 75, 100]}}, "undoped_seebeck_coefficient_microvolt_per_K": {"300 K": -13, "600 K": -7, "900 K": -7}, "undoped_seebeck_coefficient_with_scattering_by_density_of_states_microvolt_per_K": {"300 K": -73, "600 K": -76, "900 K": -67}, "undoped_seebeck_coefficient_by_axis_microvolt_per_K": {"a": {"300 K": -1, "600 K": 9, "900 K": 8}, "c": {"300 K": -42, "600 K": -37, "900 K": -34}}, "undoped_conductivity_over_relaxation_time_1e18_per_ohm_m_s": {"300 K": 50, "600 K": 59, "900 K": 69}, "undoped_conductivity_over_relaxation_time_by_axis_1e18_per_ohm_m_s": {"a": {"300 K": 53, "600 K": 59, "900 K": 67}, "c": {"300 K": 44, "600 K": 58, "900 K": 73}}, "undoped_carriers_of_each_sign_per_cm3": {"300 K": 3.4e+20, "600 K": 4.5e+20, "900 K": 5.7e+20}, "fermi_level_above_the_conduction_band_bottom_eV": {"300 K": [0.15, 0.15, 0.16, 0.31], "600 K": [0.16, 0.17, 0.18, 0.31], "900 K": [0.18, 0.18, 0.19, 0.32]}, "conductivity_mass_in_electron_masses": {"300 K": [0.39, 0.4, 0.4, 0.41], "600 K": [0.4, 0.4, 0.41, 0.42], "900 K": [0.41, 0.41, 0.41, 0.43]}, "seebeck_mass_in_electron_masses": {"300 K": [1.6, 1.6, 1.6, 0.82], "600 K": [1.3, 1.3, 1.3, 0.96], "900 K": [1.2, 1.2, 1.2, 1.1]}, "highest_power_factor_over_relaxation_time_1e10_W_per_m_K2_s": {"300 K": 2.9, "600 K": 8.9, "900 K": 21}, "doping_at_that_power_factor_per_cm3": {"300 K": 4e+20, "600 K": 1e+21, "900 K": 1e+21}, "seebeck_coefficient_at_that_power_factor_microvolt_per_K": {"300 K": -22, "600 K": -34, "900 K": -50}, "overlap_of_these_bands_eV": 0.41}, "ground_state": {"method": "r²SCAN", "program": "dft", "energy_above_hull_meV_per_atom": 0, "magnetic_order": "none"}, "notes_on_the_results": {"notes": ["The undoped crystal's own electrons and holes change the coefficient by 10 μV/K or more up to 10²¹ per cm³ at 300 K, up to 10²¹ at 600 K and up to 10²¹ at 900 K, and the second set's often at heavier doping and lower temperature too. Those values hang on the overlap, and on giving electrons and holes the same relaxation time. HSE06 gives these bands no gap.", "The bands have an overlap of 0.41 eV, against an overlap of 0.45 eV without spin–orbit coupling. A narrow gap or an overlap can change much with the method, and these results with it.", "Within 0.3 eV of their bottom, the conduction bands have minima at the zone-boundary point k = (0.5, 0.5, 0.5) (2 valleys) and at a point near k = (0.13, 0.13, 0.87) (4 valleys, 0.09 eV higher). Here k is in the reciprocal axes of the conventional cell. Valleys with a barrier of under 15 meV between them count as one.", "If the real crystal has a gap, even HSE06 may leave it too narrow or closed, since the structure was relaxed without one, which can move the bonds that set it.", "The undoped values hang on the overlap, and the coefficient above all on the assumption that electrons and holes have the same relaxation time.", "The highest power factor is sought among the dopings of 10¹⁷ to 10²¹ per cm³ that give the coefficient the carriers' own sign, and leave the Fermi level within 0.5 eV of the overlap. At 600 and 900 K it is still rising at one of those limits. At 300, 600 and 900 K its coefficient is under 100 μV/K in size, so the carriers' own conduction of heat would leave a poor thermoelectric."]}, "run_times": {"this_property": ["r²SCAN+SOC single point with band energies, 4 runs (4 atoms, 864 k-points): from 4 s (bands at 66 k-points) to 12 s (bands at 257 k-points) on 16 vCPUs, summing to 35 s.", "BoltzTraP2, band interpolation and Boltzmann transport (4 atoms, 6 bands, 774 irreducible k-points): 42 s on 4 vCPUs (AMD EPYC).", "BoltzTraP2, band interpolation and search for valleys (4 atoms, 6 bands, 774 irreducible k-points): 36 s on 4 vCPUs (AMD EPYC).", "Together these used 15 vCPU-minutes."]}}